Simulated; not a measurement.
{"material": "amorphous BeO on monolayer MoS₂", "family": "amorphous insulators on monolayer channels", "design": {"channel": "MoS2", "host": "Be", "guest": null, "share": 0.3, "nitrogen": 0}, "what": "one periodic stack of amorphous BeO and monolayer MoS₂, with two interfaces", "formula": "Be84Mo12H8O88S24", "method": "A stack is periodic, with one perfect trigonal prismatic sheet of 12 formula units between the two faces of a film of the insulator. The film was melted and quenched alone by the learned potential PET-MAD, with every mass set to 25 u, and four hydrogens on each face, which extra anions balance (two H₂O in an oxide). Restraints kept it within 21 Å, the anions apart, and each hydrogen on an anion near its face. That potential, with D3's dispersion, laid the sheet on the film and set the stack's height. Then r²SCAN+rVV10 relaxed its atoms for up to about eight steps at Γ, and r²SCAN at one other k-point lined up the sheet and the film's middle by the potentials at their atoms. The insulator's edges are medians over 6 cells of the glass alone, which PET-MAD quenched and r²SCAN relaxed. They are from PBE0 with 1/ε∞ of exact exchange, in one snapshot of PET-MAD's zero-point and 300 K vibrations. The sheet is cut from the 2H crystal, as r²SCAN+rVV10 relaxes that. Its edges are the free sheet's in HSE06, each moved as spin–orbit coupling moves r²SCAN's. The code is our DFT code, but for the crystal, the spin–orbit shifts and the glass's ε∞, which are VASP's.", "check_against_measurements": {"summary": "This method failed its check, against 20 barriers for holes by photoemission on MoS₂ and WS₂ of one or more layers. A change of insulator was 1.31 eV off (root mean square), where 0.5 was allowed and predicting no change gives 1.28. The values were 1.0 eV off, and the worst, one each of TiO₂ and ZnO, 2.5 eV. Three changes of channel on silica were 0.95 eV off, against 0.57. Six conduction edges by internal photoemission were from 0.4 eV too low to 1.4 eV too high. These figures are from before hydrogen was tethered to the anions in the melt. The channel's gap, which the barrier for electrons subtracts, is unchecked, as are the density, the permittivity and the bonds.", "properties": {}}, "caveats": ["The barriers rest on the dipoles of the film's faces, which the potential and the assumed amount of hydrogen set, and the standard errors leave that out. The potential feels no long-range field, and nothing keeps a film unpolarised. So a stack's barriers are for the film's middle, between faces whose own can differ by 2 eV. An insulator that is grown on a sheet may meet it quite differently, and its screening of the sheet's gap isn't included.", "A stack has a gap if r²SCAN gives it over 0.3 eV at its one k-point. The others are averaged in, and the mean is unsound if they are the majority.", "By our own rule, a cell is partly crystallised if its cations' strongest Bragg peak is over half a perfect crystal's. Glassy ones have 0.15 to 0.4 of it, and some lie between.", "The hybrid's gaps of these glasses can miss those of real films by about 2 eV either way. Silica's is 9.9 eV against a measured 8.9 (Afanas'ev and Stesmans, 2000).", "The quick quench leaves defects in some films, such as molecules of water, or silicon with under four anions."], "this_stack": {"electron_barrier_ev": 4.322, "hole_barrier_ev": 1.924, "r2scan_gap_at_one_k_point_ev": 1.704}, "mean_of_all_stacks": {"electron_barrier_ev": 4.102, "hole_barrier_ev": 2.145, "percent_with_a_gap": 100.0}, "partly_crystallised": false, "strongest_bragg_peak_of_the_cations": 0.19, "closest_pair_across_without_hydrogen": {"atoms": "S–O", "angstrom": 3.27}, "hydrogens_on_no_anion": 0, "oxygens_with_two_or_more_hydrogens": 1, "quench_ps": 14.7, "structure_from_learned_potential": {"lattice_angstrom": [[11.0, 0.0, 0.0], [-5.5, 9.526, 0.0], [0.0, 0.0, 23.975]], "sites_fractional": [["Mo", 0.1604, 0.6515, 0.0603], ["S", 0.8262, 0.3182, 0.996], ["S", 0.8276, 0.3179, 0.1243], ["Mo", 0.3263, 0.9841, 0.06], ["S", 0.9937, 0.6516, 0.9956], ["S", 0.9938, 0.6517, 0.1253], ["Mo", 0.1601, 0.1511, 0.0602], ["S", 0.8271, 0.817, 0.9953], ["S", 0.8272, 0.8178, 0.1252], ["Mo", 0.3272, 0.4844, 0.0603], ["S", 0.9939, 0.1508, 0.9951], ["S", 0.9932, 0.1511, 0.1249], ["Mo", 0.4918, 0.816, 0.0594], ["S", 0.1615, 0.4855, 0.9955], ["S", 0.1605, 0.4848, 0.1252], ["Mo", 0.4928, 0.3177, 0.0602], ["S", 0.16, 0.9847, 0.9953], ["S", 0.1604, 0.985, 0.1251], ["Mo", 0.66, 0.6513, 0.0602], ["S", 0.327, 0.3178, 0.9955], ["S", 0.3265, 0.3179, 0.1252], ["Mo", 0.8278, 0.9835, 0.0597], ["S", 0.4933, 0.6501, 0.995], ["S", 0.4931, 0.6514, 0.1249], ["Mo", 0.6589, 0.15, 0.0596], ["S", 0.3258, 0.8177, 0.995], ["S", 0.3269, 0.8181, 0.1248], ["Mo", 0.8266, 0.4853, 0.0606], ["S", 0.4924, 0.1512, 0.995], ["S", 0.4929, 0.151, 0.1249], ["Mo", 0.9936, 0.8181, 0.0604], ["S", 0.6597, 0.4845, 0.9955], ["S", 0.6591, 0.4844, 0.1249], ["Mo", 0.9945, 0.3176, 0.06], ["S", 0.66, 0.9834, 0.9948], ["S", 0.6594, 0.9819, 0.1231], ["Be", 0.1219, 0.7042, 0.628], ["O", 0.7831, 0.0404, 0.5119], ["O", 0.7677, 0.4965, 0.6653], ["Be", 0.3715, 0.8655, 0.3299], ["Be", 0.8778, 0.634, 0.6343], ["Be", 0.8233, 0.6924, 0.2935], ["O", 0.8692, 0.1768, 0.4166], ["Be", 0.3144, 0.2601, 0.3953], ["Be", 0.8296, 0.5368, 0.4229], ["Be", 0.6377, 0.2936, 0.5136], ["Be", 0.3433, 0.3829, 0.5522], ["Be", 0.8682, 0.0611, 0.8036], ["Be", 0.8997, 0.226, 0.6378], ["Be", 0.5055, 0.5087, 0.7822], ["Be", 0.8697, 0.7441, 0.4764], ["Be", 0.8137, 0.9367, 0.2825], ["O", 0.7071, 0.5373, 0.3881], ["Be", 0.465, 0.9859, 0.4859], ["O", 0.3357, 0.2025, 0.3396], ["O", 0.234, 0.3801, 0.5941], ["O", 0.6835, 0.5947, 0.263], ["O", 0.9212, 0.642, 0.4683], ["O", 0.7132, 0.6948, 0.4932], ["Be", 0.2486, 0.5263, 0.6054], ["O", 0.2957, 0.181, 0.4529], ["O", 0.2657, 0.6069, 0.5438], ["O", 0.3987, 0.627, 0.6426], ["Be", 0.8705, 0.3088, 0.7806], ["O", 0.0413, 0.5038, 0.2784], ["O", 0.524, 0.6234, 0.3355], ["O", 0.5206, 0.0051, 0.7831], ["O", 0.7673, 0.2715, 0.5003], ["O", 0.8754, 0.8812, 0.6778], ["O", 0.0058, 0.0829, 0.5865], ["Be", 0.9709, 0.6065, 0.5247], ["Be", 0.1012, 0.7915, 0.3111], ["Be", 0.0138, 0.0022, 0.7796], ["O", 0.8973, 0.4907, 0.5687], ["Be", 0.9371, 0.55, 0.2606], ["O", 0.2401, 0.1362, 0.818], ["Be", 0.6078, 0.7521, 0.4699], ["Be", 0.0289, 0.2493, 0.7269], ["O", 0.957, 0.8668, 0.5176], ["Be", 0.2801, 0.1139, 0.5969], ["Be", 0.6679, 0.9206, 0.5517], ["Be", 0.391, 0.489, 0.4474], ["O", 0.0295, 0.4173, 0.4896], ["O", 0.1965, 0.0191, 0.5434], ["O", 0.0215, 0.7415, 0.6607], ["O", 0.5745, 0.2965, 0.2755], ["Be", 0.8065, 0.4067, 0.7029], ["Be", 0.2991, 0.6911, 0.668], ["O", 0.4565, 0.6027, 0.7548], ["O", 0.7002, 0.1347, 0.2355], ["O", 0.9698, 0.3719, 0.8779], ["O", 0.6261, 0.0561, 0.5821], ["O", 0.1262, 0.9341, 0.3315], ["Be", 0.711, 0.2771, 0.2626], ["O", 0.9068, 0.2444, 0.5724], ["O", 0.515, 0.5076, 0.5646], ["O", 0.4911, 0.3482, 0.6627], ["Be", 0.3435, 0.6363, 0.7719], ["O", 0.7478, 0.8651, 0.591], ["Be", 0.586, 0.3963, 0.4232], ["O", 0.6643, 0.8466, 0.2475], ["O", 0.3554, 0.8392, 0.5016], ["Be", 0.4571, 0.8969, 0.7349], ["Be", 0.6186, 0.484, 0.6887], ["Be", 0.2597, 0.7542, 0.5515], ["Be", 0.4905, 0.6338, 0.6946], ["Be", 0.7947, 0.9101, 0.3714], ["O", 0.4748, 0.9285, 0.2742], ["O", 0.3725, 0.2565, 0.5591], ["Be", 0.1986, 0.2472, 0.4652], ["O", 0.2585, 0.5464, 0.8242], ["Be", 0.1803, 0.4678, 0.5079], ["Be", 0.1476, 0.2351, 0.6276], ["O", 0.63, 0.3045, 0.5828], ["Be", 0.7435, 0.0423, 0.4486], ["O", 0.9539, 0.0032, 0.386], ["Be", 0.946, 0.1417, 0.5377], ["O", 0.8594, 0.4198, 0.409], ["Be", 0.4036, 0.6431, 0.3626], ["O", 0.2436, 0.5254, 0.3478], ["Be", 0.8782, 0.9859, 0.6252], ["Be", 0.5733, 0.5434, 0.3704], ["O", 0.445, 0.6441, 0.4463], ["Be", 0.8916, 0.3262, 0.4492], ["O", 0.4546, 0.4218, 0.408], ["O", 0.0818, 0.9308, 0.7487], ["O", 0.6137, 0.6325, 0.6643], ["O", 0.3672, 0.0986, 0.7317], ["O", 0.3886, 0.0063, 0.3609], ["Be", 0.0196, 0.9839, 0.3317], ["Be", 0.395, 0.9489, 0.6419], ["O", 0.0138, 0.3723, 0.7493], ["O", 0.1024, 0.7324, 0.5539], ["O", 0.053, 0.2809, 0.665], ["Be", 0.4023, 0.7199, 0.5011], ["Be", 0.7799, 0.3991, 0.6127], ["Be", 0.2821, 0.4234, 0.8448], ["O", 0.9769, 0.0273, 0.2729], ["Be", 0.373, 0.1905, 0.6773], ["O", 0.1419, 0.5606, 0.6497], ["Be", 0.5105, 0.5985, 0.6118], ["Be", 0.0071, 0.8574, 0.6936], ["Be", 0.6713, 0.0362, 0.7895], ["Be", 0.2308, 0.0472, 0.7637], ["Be", 0.5569, 0.8876, 0.4014], ["Be", 0.8272, 0.9847, 0.7149], ["Be", 0.8543, 0.1697, 0.3473], ["O", 0.9742, 0.1007, 0.7464], ["Be", 0.4786, 0.1184, 0.7764], ["Be", 0.0584, 0.035, 0.5313], ["O", 0.4827, 0.1253, 0.5109], ["Be", 0.6446, 0.3754, 0.7826], ["Be", 0.8044, 0.7858, 0.5512], ["Be", 0.4879, 0.2467, 0.3276], ["O", 0.4422, 0.798, 0.3641], ["Be", 0.5279, 0.1336, 0.5781], ["O", 0.7747, 0.368, 0.7635], ["O", 0.2149, 0.7523, 0.3149], ["Be", 0.6699, 0.4499, 0.2534], ["O", 0.3998, 0.0804, 0.6202], ["Be", 0.6272, 0.5383, 0.5178], ["Be", 0.7564, 0.1542, 0.5416], ["Be", 0.6338, 0.6962, 0.2896], ["O", 0.3349, 0.7418, 0.7324], ["Be", 0.9537, 0.3587, 0.3005], ["O", 0.618, 0.4866, 0.7558], ["Be", 0.6493, 0.0254, 0.6437], ["O", 0.7953, 0.8063, 0.3213], ["Be", 0.7544, 0.7577, 0.6386], ["O", 0.8012, 0.0627, 0.6603], ["Be", 0.6379, 0.9886, 0.2727], ["Be", 0.2749, 0.043, 0.3472], ["Be", 0.5087, 0.3464, 0.5977], ["O", 0.7525, 0.0132, 0.3236], ["O", 0.5538, 0.7946, 0.5231], ["O", 0.9559, 0.6872, 0.2863], ["O", 0.0118, 0.2697, 0.3222], ["O", 0.9713, 0.0252, 0.839], ["O", 0.6889, 0.8796, 0.4224], ["O", 0.808, 0.685, 0.5945], ["Be", 0.0353, 0.4186, 0.6814], ["O", 0.2239, 0.1531, 0.6506], ["Be", 0.5141, 0.0981, 0.3962], ["O", 0.1591, 0.2921, 0.8725], ["Be", 0.3458, 0.1492, 0.5076], ["O", 0.41, 0.413, 0.8298], ["O", 0.047, 0.143, 0.4884], ["O", 0.1666, 0.2718, 0.4008], ["O", 0.7284, 0.9422, 0.7676], ["O", 0.8086, 0.1668, 0.8134], ["Be", 0.9165, 0.3734, 0.5379], ["O", 0.7928, 0.275, 0.3202], ["Be", 0.3936, 0.2644, 0.8241], ["O", 0.28, 0.4023, 0.4921], ["O", 0.6268, 0.4162, 0.486], ["Be", 0.1507, 0.363, 0.3549], ["O", 0.7987, 0.4358, 0.2362], ["O", 0.5177, 0.9579, 0.6774], ["O", 0.5755, 0.0225, 0.4341], ["Be", 0.1742, 0.5975, 0.3136], ["O", 0.5234, 0.2498, 0.8134], ["O", 0.2898, 0.7994, 0.6231], ["Be", 0.7439, 0.328, 0.3695], ["Be", 0.1206, 0.1423, 0.851], ["Be", 0.0039, 0.1409, 0.4202], ["O", 0.8599, 0.3407, 0.6598], ["Be", 0.094, 0.8631, 0.5382], ["O", 0.5824, 0.2615, 0.3858], ["H", 0.0092, 0.1272, 0.2748], ["H", 0.6522, 0.8265, 0.2083], ["H", 0.4509, 0.9849, 0.2512], ["H", 0.6722, 0.1169, 0.1972], ["H", 0.8878, 0.2809, 0.8671], ["H", 0.1618, 0.5232, 0.8274], ["H", 0.0819, 0.3083, 0.8829], ["H", 0.9436, 0.4005, 0.9117]]}, "structure_after_r2scan": {"lattice_angstrom": [[11.0, 0.0, 0.0], [-5.5, 9.526, 0.0], [0.0, 0.0, 23.975]], "sites_fractional": [["Mo", 0.1544, 0.6307, 0.05], ["S", 0.8212, 0.2977, 0.9845], ["S", 0.8218, 0.2979, 0.1144], ["Mo", 0.3211, 0.9637, 0.0497], ["S", 0.9879, 0.6312, 0.9848], ["S", 0.9876, 0.6305, 0.1153], ["Mo", 0.1545, 0.1305, 0.0499], ["S", 0.8213, 0.7971, 0.9846], ["S", 0.8211, 0.7972, 0.1151], ["Mo", 0.3213, 0.4636, 0.0497], ["S", 0.9876, 0.13, 0.9847], ["S", 0.9876, 0.1305, 0.1151], ["Mo", 0.487, 0.7966, 0.0494], ["S", 0.155, 0.4647, 0.9848], ["S", 0.1545, 0.4636, 0.115], ["Mo", 0.4881, 0.2972, 0.0498], ["S", 0.1543, 0.9639, 0.9846], ["S", 0.1547, 0.964, 0.1151], ["Mo", 0.6545, 0.6306, 0.0498], ["S", 0.3217, 0.2968, 0.9847], ["S", 0.3213, 0.2972, 0.115], ["Mo", 0.8214, 0.9637, 0.0496], ["S", 0.4877, 0.6301, 0.9844], ["S", 0.4877, 0.6306, 0.1149], ["Mo", 0.6543, 0.1305, 0.0493], ["S", 0.3205, 0.797, 0.9845], ["S", 0.3212, 0.7972, 0.115], ["Mo", 0.8211, 0.4644, 0.0499], ["S", 0.4874, 0.1304, 0.9844], ["S", 0.488, 0.1304, 0.1149], ["Mo", 0.9879, 0.7975, 0.05], ["S", 0.6545, 0.464, 0.9846], ["S", 0.6544, 0.464, 0.1151], ["Mo", 0.9882, 0.2972, 0.0496], ["S", 0.6543, 0.9634, 0.9843], ["S", 0.6539, 0.963, 0.1141], ["Be", 0.1251, 0.7083, 0.6324], ["O", 0.7842, 0.043, 0.5142], ["O", 0.7699, 0.4989, 0.67], ["Be", 0.3744, 0.8668, 0.3285], ["Be", 0.8797, 0.6382, 0.6402], ["Be", 0.8261, 0.695, 0.2928], ["O", 0.8686, 0.1771, 0.4177], ["Be", 0.3158, 0.262, 0.397], ["Be", 0.8329, 0.5398, 0.4244], ["Be", 0.6398, 0.2971, 0.516], ["Be", 0.3442, 0.3859, 0.5552], ["Be", 0.8694, 0.0655, 0.8083], ["Be", 0.9038, 0.231, 0.6408], ["Be", 0.5029, 0.5097, 0.7862], ["Be", 0.8707, 0.7456, 0.4798], ["Be", 0.8151, 0.9385, 0.2841], ["O", 0.7083, 0.5391, 0.3897], ["Be", 0.4657, 0.9878, 0.4889], ["O", 0.3369, 0.2037, 0.3412], ["O", 0.2361, 0.384, 0.5976], ["O", 0.6872, 0.5979, 0.2613], ["O", 0.9203, 0.642, 0.4716], ["O", 0.7145, 0.6967, 0.4973], ["Be", 0.25, 0.5297, 0.6092], ["O", 0.2977, 0.184, 0.455], ["O", 0.2657, 0.6086, 0.5474], ["O", 0.4019, 0.6318, 0.6464], ["Be", 0.8789, 0.3239, 0.7937], ["O", 0.0402, 0.5034, 0.2776], ["O", 0.5252, 0.6222, 0.3343], ["O", 0.5249, 0.0134, 0.7882], ["O", 0.7686, 0.2734, 0.5022], ["O", 0.8791, 0.8865, 0.6821], ["O", 0.007, 0.0856, 0.5893], ["Be", 0.9719, 0.6091, 0.5281], ["Be", 0.1031, 0.7925, 0.3104], ["Be", 0.0097, 0.0, 0.7826], ["O", 0.8994, 0.4912, 0.5712], ["Be", 0.9368, 0.5501, 0.2592], ["O", 0.242, 0.1361, 0.8247], ["Be", 0.6091, 0.7536, 0.4741], ["Be", 0.0282, 0.2543, 0.7318], ["O", 0.9584, 0.8685, 0.5208], ["Be", 0.2818, 0.1173, 0.6003], ["Be", 0.6712, 0.9239, 0.555], ["Be", 0.3919, 0.4932, 0.4496], ["O", 0.0312, 0.4189, 0.4911], ["O", 0.1979, 0.0216, 0.5468], ["O", 0.0247, 0.7449, 0.6658], ["O", 0.5761, 0.2993, 0.2765], ["Be", 0.8046, 0.4037, 0.7071], ["Be", 0.3035, 0.6968, 0.672], ["O", 0.457, 0.6055, 0.7584], ["O", 0.7024, 0.137, 0.2337], ["O", 0.9431, 0.4343, 0.8572], ["O", 0.6289, 0.0607, 0.5856], ["O", 0.1276, 0.934, 0.3326], ["Be", 0.7122, 0.2793, 0.2621], ["O", 0.9091, 0.2474, 0.575], ["O", 0.5175, 0.5102, 0.5683], ["O", 0.4927, 0.3522, 0.6661], ["Be", 0.3478, 0.6441, 0.7757], ["O", 0.7503, 0.8685, 0.5948], ["Be", 0.5866, 0.3981, 0.425], ["O", 0.6684, 0.8474, 0.2469], ["O", 0.3559, 0.8411, 0.5047], ["Be", 0.4636, 0.906, 0.7393], ["Be", 0.6199, 0.4864, 0.6929], ["Be", 0.2596, 0.7557, 0.5543], ["Be", 0.4939, 0.6393, 0.6983], ["Be", 0.796, 0.9069, 0.3742], ["O", 0.4771, 0.9299, 0.2722], ["O", 0.374, 0.2596, 0.5622], ["Be", 0.2002, 0.2499, 0.4674], ["O", 0.2597, 0.5547, 0.8275], ["Be", 0.1813, 0.4699, 0.5108], ["Be", 0.1513, 0.2406, 0.632], ["O", 0.6322, 0.3093, 0.5856], ["Be", 0.7437, 0.0429, 0.4506], ["O", 0.9552, 0.0038, 0.3874], ["Be", 0.9481, 0.1448, 0.5403], ["O", 0.8611, 0.4217, 0.4095], ["Be", 0.4025, 0.6429, 0.356], ["O", 0.2439, 0.5254, 0.3455], ["Be", 0.8809, 0.9902, 0.6287], ["Be", 0.5746, 0.5457, 0.3719], ["O", 0.4476, 0.6484, 0.4512], ["Be", 0.8934, 0.329, 0.4505], ["O", 0.4554, 0.4256, 0.4096], ["O", 0.0843, 0.9341, 0.7532], ["O", 0.6169, 0.637, 0.6685], ["O", 0.3705, 0.1074, 0.7371], ["O", 0.3932, 0.0089, 0.3594], ["Be", 0.0216, 0.9847, 0.3332], ["Be", 0.3988, 0.9536, 0.6451], ["O", 0.0155, 0.3784, 0.7542], ["O", 0.1031, 0.7349, 0.5578], ["O", 0.0554, 0.2854, 0.6697], ["Be", 0.4048, 0.7228, 0.5049], ["Be", 0.783, 0.4023, 0.6158], ["Be", 0.2744, 0.4253, 0.8451], ["O", 0.9785, 0.0279, 0.274], ["Be", 0.3746, 0.1955, 0.6815], ["O", 0.1447, 0.5648, 0.6541], ["Be", 0.5139, 0.6021, 0.6155], ["Be", 0.0108, 0.8624, 0.6975], ["Be", 0.6769, 0.047, 0.7952], ["Be", 0.2327, 0.0512, 0.7689], ["Be", 0.5527, 0.881, 0.404], ["Be", 0.8289, 0.9913, 0.7189], ["Be", 0.8547, 0.1697, 0.3482], ["O", 0.9764, 0.1056, 0.7512], ["Be", 0.4812, 0.1254, 0.7822], ["Be", 0.0597, 0.0371, 0.5343], ["O", 0.4844, 0.128, 0.5138], ["Be", 0.6436, 0.3774, 0.7871], ["Be", 0.8073, 0.7881, 0.5554], ["Be", 0.4897, 0.2467, 0.3291], ["O", 0.4445, 0.7977, 0.3627], ["Be", 0.53, 0.138, 0.5812], ["O", 0.771, 0.3664, 0.7677], ["O", 0.2172, 0.7537, 0.3131], ["Be", 0.6715, 0.4518, 0.2528], ["O", 0.4022, 0.0844, 0.6235], ["Be", 0.6274, 0.5395, 0.5204], ["Be", 0.7577, 0.157, 0.5442], ["Be", 0.6365, 0.697, 0.2888], ["O", 0.3407, 0.7499, 0.7363], ["Be", 0.9542, 0.3588, 0.3005], ["O", 0.6162, 0.4879, 0.7604], ["Be", 0.6534, 0.0324, 0.6474], ["O", 0.7962, 0.8064, 0.3225], ["Be", 0.758, 0.7623, 0.643], ["O", 0.805, 0.0675, 0.6637], ["Be", 0.6409, 0.9923, 0.2722], ["Be", 0.2771, 0.044, 0.3475], ["Be", 0.5106, 0.3505, 0.601], ["O", 0.7528, 0.0155, 0.3231], ["O", 0.5561, 0.7985, 0.5273], ["O", 0.9582, 0.689, 0.2847], ["O", 0.012, 0.2703, 0.3229], ["O", 0.9688, 0.0207, 0.8426], ["O", 0.6893, 0.8794, 0.4243], ["O", 0.813, 0.6898, 0.5994], ["Be", 0.0381, 0.4239, 0.6863], ["O", 0.2255, 0.1564, 0.6544], ["Be", 0.5155, 0.0975, 0.3972], ["O", 0.145, 0.291, 0.8693], ["Be", 0.3482, 0.1531, 0.5102], ["O", 0.4031, 0.4135, 0.833], ["O", 0.0483, 0.1447, 0.4906], ["O", 0.1675, 0.2743, 0.4023], ["O", 0.7294, 0.9498, 0.7712], ["O", 0.815, 0.172, 0.8209], ["Be", 0.9187, 0.3754, 0.5397], ["O", 0.7932, 0.2775, 0.3198], ["Be", 0.3928, 0.2675, 0.8295], ["O", 0.2812, 0.4047, 0.4948], ["O", 0.6261, 0.4177, 0.488], ["Be", 0.1514, 0.3635, 0.3554], ["O", 0.7987, 0.4364, 0.2337], ["O", 0.522, 0.9663, 0.6815], ["O", 0.572, 0.019, 0.436], ["Be", 0.173, 0.5979, 0.3126], ["O", 0.5246, 0.2553, 0.8204], ["O", 0.2931, 0.8038, 0.6268], ["Be", 0.7454, 0.3304, 0.3698], ["Be", 0.1179, 0.139, 0.8536], ["Be", 0.0047, 0.1416, 0.422], ["O", 0.8607, 0.3426, 0.6632], ["Be", 0.0958, 0.8658, 0.5417], ["O", 0.5839, 0.2621, 0.3872], ["H", 0.0104, 0.1279, 0.2758], ["H", 0.6634, 0.8304, 0.2074], ["H", 0.4541, 0.9896, 0.2508], ["H", 0.6699, 0.1186, 0.1958], ["H", 0.8817, 0.3768, 0.8873], ["H", 0.1635, 0.5341, 0.8282], ["H", 0.0591, 0.2924, 0.8757], ["H", 0.9336, 0.517, 0.8558]]}, "definitions": "The barrier for holes is the channel's valence edge less the insulator's, and that for electrons is the insulator's conduction edge less the channel's. By our own rule, the glass's valence edge passes over one filled level for every 20 anions, which in oxides usually puts it 0.2 to 0.7 eV under the highest, and with nitrogen can put it further. Its conduction edge passes over up to as many empty levels that are spread over fewer than ten atoms.", "run_times": ["r²SCAN and HSE06 on the channel in our DFT code, 2 runs (3 to 12 atoms): 8 to 30 s each on 16 vCPUs (AMD EPYC, Intel Xeon).", "melt, quench and vibrations of the glass with PET-MAD, 6 runs (152 atoms): 3,662 to 5,825 s each on 4 vCPUs (AMD EPYC).", "r²SCAN relaxation of the glass in our DFT code, 6 runs (152 atoms): 61 to 230 s each on 16 vCPUs (AMD EPYC, Intel Xeon).", "levels of the glass in our DFT code, once with HSE06 and twice with dielectric-dependent PBE0, 6 runs (152 atoms): 126 to 235 s each on 16 vCPUs (AMD EPYC, Intel Xeon).", "melt and quench of the film with PET-MAD, 16 runs (180 atoms): 1,250 to 4,261 s each on 4 vCPUs (AMD EPYC, Intel Xeon).", "relaxation of the sheet on the film with PET-MAD and D3, 16 runs (216 atoms): 590 to 1,308 s each on 4 vCPUs (AMD EPYC, Intel Xeon).", "r²SCAN+rVV10 relaxation of the stack in our DFT code, 16 runs (216 atoms): 37 to 129 s each on 16 vCPUs (AMD EPYC, Intel Xeon)."]}